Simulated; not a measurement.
{"formula": "LiBr", "space_group": "Fm-3m", "property": "the optical frequencies, with the atoms that move in each", "method": {"name": "lattice dynamics at Γ, starting from the crystal as relaxed in revPBE+D3", "program": "our DFT code", "run_in": "revPBE+D3", "as_run": ["Our DFT code calculated the vibrations at Γ by perturbation theory in revPBE+D3, for the relaxed crystal."], "in_general": "The harmonic frequencies at the zone centre of the primitive cell are calculated in the ground state's own method and magnetic order, for a metal or an insulator. They leave out the longitudinal shift, anharmonicity and the rest of the zone, so they can't show that a crystal is stable. Against 15 or more crystals' measurements, r²SCAN's and HSE06's highest frequency was typically 2 or 3% off, more if soft. Our DFT code gives the force constants, or VASP the forces on displaced atoms, from which our own scripts take them. The scripts impose the crystal's symmetry and the acoustic sum rule, and find the modes."}, "notes": ["Our DFT code calculated the vibrations at Γ by perturbation theory in revPBE+D3, for the relaxed crystal."], "values": {"lowest_optical_vibration_at_Γ_in_cm⁻¹": 206, "highest_vibration_at_Γ_without_the_longitudinal_shift_in_cm⁻¹": 206}, "structure": {"cell": {"a": 5.34}, "sites": [["Li", "4a", 0, 0, 0], ["Br", "4b", 0.5, 0.5, 0.5]], "relaxed_in": "revPBE+D3", "starting_structure": "a measured one from the Crystallography Open Database"}, "notes_on_the_results": {"notes": ["Optical vibrations at Γ in cm⁻¹: 206 (×3). Its kinetic energy is 92% Li. In a polar crystal these are the transverse frequencies.", "Each element's frequency in cm⁻¹, if one of its atoms moved in every primitive cell, all in step, with the other atoms held, as a root mean square over sites and directions: Li 198 and Br 58. That leaves out the forces between an atom and its own copies, the nearest 3.8 Å away, so an atom that moved alone could be far faster. The root mean square of all the frequencies at Γ, with the three acoustic ones as zero, is 146 cm⁻¹."]}, "run_times": {"this_calculation": ["Our DFT code, revPBE+D3 DFPT Γ-point phonons with their ground state (2 atoms, 6×6×6 k-mesh): 1 s on 4 vCPUs (Intel Xeon)."]}}